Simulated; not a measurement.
{"formula": "C8H15ClN2O", "space_group": "P-1", "property": "Bader charges", "method": {"name": "r²SCAN+rVV10, with Bader's analysis of the density", "program": "our DFT code", "known_error": "In our tests on over 100 crystals, our DFT code's and VASP's mean charges of an element differed by 0.01 e in the median, and by about 0.3 e at most, in perchlorates, where our DFT code's match a calculation with all the electrons."}, "notes": ["Sites are numbered by element in the order of the structure's list, and are given only where an element's atoms differ by 0.05 e or more.", "A Bader charge is not an oxidation state: in a salt it's usually smaller, and in an alloy it also counts how the atoms share the space.", "Our own script averages the atoms' charges, and gives any maximum of the density on a bond between two like atoms of a non-metal or metalloid to those atoms.", "The remaining notes are on the crystal's structure and ground state.", "In a crystal of molecules, the gap in r²SCAN+rVV10 was typically 35 to 45% narrower than by G₀W₀ in our tests."], "values": {"mean_charges_e": {"C": 0.42, "H": 0.08, "O": -1.14, "N": -1.33, "Cl": -0.8}, "charges_of_unlike_sites_e": {"C1": 0.51, "C2": 0.47, "C3": -0.02, "C4": 0.3, "C5": 1.06, "C6": 0.35, "C7": 0.31, "C8": 0.39, "H1": 0.07, "H2": 0.11, "H3": 0.02, "H4": 0.09, "H5": 0.01, "H6": 0.09, "H7": 0.02, "H8": 0.06, "H9": 0.09, "H10": 0.07, "H11": 0.19, "H12": 0.08, "H13": 0.14, "H14": 0.1, "H15": 0.1}, "mean_basin_volumes_Å3": {"C": 9.0, "H": 6.0, "O": 13.2, "N": 11.0, "Cl": 34.1}}, "structure": {"cell": {"a": 7.215, "b": 7.295, "c": 10.06, "alpha": 81.02, "beta": 73.85, "gamma": 66.68}, "sites": [["C", "2i", 0.1166, 0.1762, 0.1215], ["C", "2i", 0.1734, 0.8955, 0.7463], ["C", "2i", 0.2064, 0.6128, 0.1526], ["C", "2i", 0.2077, 0.6649, 0.453], ["C", "2i", 0.2571, 0.455, 0.2622], ["C", "2i", 0.2982, 0.296, 0.4659], ["C", "2i", 0.3284, 0.1622, 0.1288], ["C", "2i", 0.3385, 0.1575, 0.3755], ["H", "2i", 0.0124, 0.3324, 0.1098], ["H", "2i", 0.0383, 0.6707, 0.1604], ["H", "2i", 0.1355, 0.0983, 0.0306], ["H", "2i", 0.1179, 0.7915, 0.3949], ["H", "2i", 0.18, 0.9725, 0.8293], ["H", "2i", 0.1235, 0.6622, 0.5609], ["H", "2i", 0.2258, 0.9666, 0.6474], ["H", "2i", 0.2747, 0.7373, 0.7511], ["H", "2i", 0.2535, 0.7332, 0.1633], ["H", "2i", 0.2847, 0.552, 0.0504], ["H", "2i", 0.3009, 0.2859, 0.5742], ["H", "2i", 0.3567, 0.6761, 0.4455], ["H", "2i", 0.3851, -0.0027, 0.3853], ["H", "2i", 0.3948, 0.2338, 0.0347], ["H", "2i", 0.4317, 0.0065, 0.1399], ["O", "2i", 0.033, 0.0846, 0.2455], ["N", "2i", 0.2472, 0.4792, 0.3939], ["N", "2i", 0.3134, 0.2582, 0.2502], ["Cl", "2i", 0.3356, 0.3432, 0.7887]], "relaxed_in": "r²SCAN+rVV10", "starting_structure": "a measured one from the Crystallography Open Database"}, "ground_state": {"method": "r²SCAN+rVV10", "program": "our DFT code", "energy_above_hull_meV_per_atom": 173, "magnetic_order": "none"}, "notes_on_the_results": {"notes": ["The remaining notes are on the crystal's structure and ground state.", "Its volume ends 6% smaller than in the measured structure from which it began. The calculation leaves out thermal and zero-point expansion."]}, "run_times": {"this_property": ["Our DFT code, r²SCAN+rVV10 single point with Bader charges (54 atoms, 90 k-points): 19 s on 16 vCPUs (AMD EPYC)."]}}